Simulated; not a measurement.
{"formula": "ReTe2Cl12", "space_group": "P-1", "property": "magnetic ground state among collinear orders", "method": {"name": "r²SCAN+rVV10", "program": "dft", "known_error": "On insulators without a U in our tests, it told rightly whether a magnet has a net moment or is an antiferromagnet in 124 of 135, missed measured ordered moments by 0.4 μB on average, and gave an order to 9 of 22 that really have none. Its competing phases and elements may have used any of our builds. Put on one zero, their energies agreed within 0.13 meV per atom in nine of ten, but about one magnetic run in fifty ended in another state."}, "notes": ["The moments are spins alone, and a site's is that within a sphere whose radius is about 0.4 of its atom's shortest bond. That holds only a third to three quarters of a 4d or 5d ion's spin.", "A label such as Cl1 counts that element's sites, in the structure's order.", "The values with spin–orbit coupling rest on a further run, with no atom moved and the spins started along c. All the others leave it out.", "Without a U, the gap in r²SCAN+rVV10 of a compound with moments on an open d shell can be several times too narrow.", "With spin–orbit coupling a gap in r²SCAN+rVV10 is usually too narrow, so it needn't be nearer the real one than the gap without.", "The magnetic orders were compared without spin–orbit coupling, which is strong on Re, and can change which is lowest."], "caution": "Some of these results are doubtful; see the notes after them.", "values": {"magnetic_order": "antiferromagnetic", "kind_of_order_is_decided_in_this_method": true, "net_moment_μB_per_formula_unit": 0.0, "site_moments_μB": {"Re": [1.75, -1.75], "Cl1": [0.05, -0.05], "Cl3": [0.05, -0.05], "Cl4": [0.05, -0.05]}, "with_spin_orbit": {"sizes_of_spin_moments_μB": {"Re": 1.71}}, "without_it_on_the_same_k_points": {"sizes_of_spin_moments_μB": {"Re": 1.75}}, "list_of_orders": [{"order": "spins opposed in none of the Re–Re pairs at 6.47 Å, all at 6.94 Å and all at 10.59 Å", "energy_meV_per_magnetic_atom": -9.3}, {"order": "the ground state's order (spins opposed in none of the Re–Re pairs at 6.47 Å, all at 6.94 Å and none at 10.59 Å)", "energy_meV_per_magnetic_atom": -9.3}, {"order": "spins opposed in all of the Re–Re pairs at 6.47 Å, none at 6.94 Å and all at 10.59 Å", "energy_meV_per_magnetic_atom": -9.3}, {"order": "spins opposed in all of the Re–Re pairs at 6.47 Å, none at 6.94 Å and none at 10.59 Å", "energy_meV_per_magnetic_atom": -9.2}, {"order": "parallel spins", "energy_meV_per_magnetic_atom": 0}]}, "structure": {"cell": {"a": 6.472, "b": 6.933, "c": 10.589, "alpha": 71.52, "beta": 88.54, "gamma": 64.7}, "sites": [["Re", "1a", 0, 0, 0], ["Te", "2i", 0.2578, 0.5034, 0.75], ["Cl", "2i", -0.0026, 0.2408, 0.7845], ["Cl", "2i", 0.0283, 0.2646, 0.4342], ["Cl", "2i", 0.0789, 0.2218, 0.1018], ["Cl", "2i", 0.3989, 0.7818, 0.0104], ["Cl", "2i", 0.4383, 0.7429, 0.6941], ["Cl", "2i", 0.4897, 0.2633, 0.6387]], "relaxed_in": "r²SCAN+rVV10", "starting_structure": "a calculated one from the Materials Project"}, "ground_state": {"method": "r²SCAN+rVV10", "program": "dft", "energy_above_hull_meV_per_atom": 0}, "notes_on_the_results": {"notes": ["By their coarse meshes of k-points, the list's energies can be several meV off.", "Spins are parallel out to 6.47 Å, and opposed in all of the Re–Re pairs at 6.93 Å and in all at 7.18 Å. The spins form alternating (010) layers, 5.9 Å apart. With its spins parallel, the net moment is 3.00 μB per formula unit, which counts the spin outside the spheres too.", "This is the lowest state found from nine collinear starts. The list's distances and energies, per Re, are from rougher runs with fewer k-points, on the structure relaxed from parallel spins. With the two compared states relaxed and with the full k-points, this state lies 9.2 meV per Re below parallel spins. The list leaves out further states, from −7.8 up.", "The ground state's band edges weren't searched for again with spin–orbit coupling, so its gap with that may be too wide."]}}